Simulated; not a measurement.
{"formula": "CaLa5S6", "space_group": "C2/m", "property": "Bader charges", "method": {"name": "r²SCAN+rVV10, with Bader's analysis of the density", "program": "our DFT code", "known_error": "In our tests on over 100 crystals, our DFT code's and VASP's mean charges of an element differed by 0.01 e in the median, and by about 0.3 e at most, in perchlorates, where our DFT code's match a calculation with all the electrons."}, "notes": ["A Bader charge is not an oxidation state: in a salt it's usually smaller, and in an alloy it also counts how the atoms share the space.", "Our own script averages the atoms' charges, and gives any maximum of the density on a bond between two like atoms of a non-metal or metalloid to those atoms.", "Electrons between the atoms, as in an electride, count as an atom's unless the density has a maximum there."], "values": {"mean_charges_e": {"Ca": 1.46, "La": 1.59, "S": -1.56}, "mean_basin_volumes_Å3": {"Ca": 13.4, "La": 22.6, "S": 28.6}}, "structure": {"cell": {"a": 7.136, "b": 12.398, "c": 7.151, "beta": 109.54}, "sites": [["Ca", "2a", 0, 0, 0], ["La", "2d", 0, 0.5, 0.5], ["La", "4g", 0, 0.3333, 0], ["La", "4h", 0, 0.1684, 0.5], ["S", "4i", 0.243, 0, 0.7549], ["S", "8j", 0.2438, 0.1624, 0.2443]], "relaxed_in": "r²SCAN+rVV10", "starting_structure": "a calculated one from the Alexandria database"}, "ground_state": {"method": "r²SCAN+rVV10", "program": "our DFT code", "energy_above_hull_meV_per_atom": 26, "magnetic_order": "none"}, "run_times": {"this_property": ["Our DFT code, r²SCAN+rVV10 single point with Bader charges (12 atoms, 288 k-points): 14 s on 16 vCPUs (AMD EPYC)."]}}